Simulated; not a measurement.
{"series": "A molecule breaks one of a surface atom's bonds (the etchant: HF; the proton's relay: H₂O; the surface: α-cristobalite SiO₂(101) with 4.9 NH₂ per nm²; the site: 1; the bond: to *O (a back bond); the atom's bonds to the solid: 3)", "what_changes": "the atom's end groups", "about": "These values are gathered from the members' own records, and the series may have further members that aren't given here. A pair of members is compared in the methods that have both. The methods disagree on it if two put it in opposite orders, each by more than any stated margin, and it's otherwise too close to tell if one is within that margin. Signs are counted likewise. A percentage is null where the mean size is within the margin. Agreement between methods doesn't show that they're right.", "quantities": [{"quantity": "the barrier from the lowest earlier minimum on the surface to the saddle, in eV", "methods_and_checks": [{"for": ["(NH₂)"], "about": "Plane-wave PAW DFT on slabs in VASP 6.6.1, with no zero-point terms. A learned potential proposed the structures, r²SCAN+rVV10 converged them, and any other method is a single point on those. Where 17 saddles from the same search were set against experiments, mostly for small molecules on silicon and metals, r²SCAN+rVV10's energy from the gas was off by 0.38 eV on average (70% of their mean size), and too low in 16. Against seven measured activation energies of eliminations from silanes, halodisilanes and germanes in the gas, r²SCAN+rVV10 with zero-point terms was off by 0.18 eV on average (8%), and missed our mark on the changes between like reactions (0.28 eV off, or about 100% of their mean size). On those molecules ωB97M-V (7%) and CCSD(T) (5%) met our marks. The highest step of one atom's removal didn't predict the measured activation energies of eight whole etches of Si and SiO₂, and missed our mark. Three of those, all by halogens or their atoms, had a stage for which no path to a stable product was found, and the other five were off by 0.8 eV on average (about 80%). These checks, and any counts of repeated searches, are from calculations in our DFT code, another code. The quickest 26 of 28 steps that were searched afresh in both codes had the same sort of outcome, though in one a search found only a part of the path. Their r²SCAN+rVV10 barriers and other energies differed by a mean 0.018 eV (under 2%), and by at most 0.05 eV but for two reaction energies (0.13 and 0.28 eV), whose searches probably found different products. The other 2 weren't compared. RPBE has no dispersion term, so can put a state that dispersion binds, as it does a large adsorbed molecule, far too high. The methods' agreement is therefore also counted without it. A value “on a cluster” is a hybrid's on the slab, corrected to the named method on a cluster that is cut from it, and so isn't independent of that hybrid's."}, {"for": ["F"], "about": "Plane-wave PAW DFT on slabs in VASP 6.6.1, with no zero-point terms. A learned potential proposed the structures, r²SCAN+rVV10 converged them, and any other method is a single point on those. Where 17 saddles from the same search were set against experiments, mostly for small molecules on silicon and metals, r²SCAN+rVV10's energy from the gas was off by 0.38 eV on average (70% of their mean size), and too low in 16. Against seven measured activation energies of eliminations from silanes, halodisilanes and germanes in the gas, r²SCAN+rVV10 with zero-point terms was off by 0.18 eV on average (8%), and missed our mark on the changes between like reactions (0.28 eV off, or about 100% of their mean size). On those molecules ωB97M-V (7%) and CCSD(T) (5%) met our marks. The highest step of one atom's removal didn't predict the measured activation energies of eight whole etches of Si and SiO₂, and missed our mark. Three of those, all by halogens or their atoms, had a stage for which no path to a stable product was found, and the other five were off by 0.8 eV on average (about 80%). These checks, and any counts of repeated searches, are from calculations in our DFT code, another code. The quickest 26 of 28 steps that were searched afresh in both codes had the same sort of outcome, though in one a search found only a part of the path. Their r²SCAN+rVV10 barriers and other energies differed by a mean 0.018 eV (under 2%), and by at most 0.05 eV but for two reaction energies (0.13 and 0.28 eV), whose searches probably found different products. The other 2 weren't compared. RPBE has no dispersion term, so can put a state that dispersion binds, as it does a large adsorbed molecule, far too high. The methods' agreement is therefore also counted without it."}], "members": [{"member": "(NH₂)", "note": "Its own record lists a doubt.", "r²SCAN+rVV10": 1.46, "CCSD(T) on a cluster": 1.67, "HSE06-D3(BJ)": 1.61, "rev-vdW-DF2": 1.46, "RPBE": 1.72, "ωB97M-V on a cluster": 1.58}, {"member": "F", "note": "Its own record lists a doubt. In its adsorbed complex a proton is shared or has passed to a base. A proton is held on the way by the surface's own N, so the surface helps this path as a base or a relay would. A neighbouring NH₂ holds one of the water's protons on the way, and gives it back as the water delivers another at the highest saddle. ", "r²SCAN+rVV10": 1.05, "HSE06-D3(BJ)": 1.24, "rev-vdW-DF2": 1.06, "RPBE": 1.49}], "agreement": {"margin": 0.03, "all methods but CCSD(T) on a cluster and RPBE and ωB97M-V on a cluster": {"on_each_member's_sign": {"agree": 2, "disagree": 0}, "on_each_pair's_order": {"agree": 1, "disagree": 0}}, "all methods": {"on_each_member's_sign": {"agree": 2, "disagree": 0}, "on_each_pair's_order": {"agree": 1, "disagree": 0}}, "HSE06-D3(BJ) against r²SCAN+rVV10": {"on_each_member's_sign": {"agree": 2, "disagree": 0}, "on_each_pair's_order": {"agree": 1, "disagree": 0}, "mean_difference": 0.17, "mean_absolute_difference_as_percent_of_the_mean_size": 13.5, "mean_absolute_difference_in_changes_between_members_as_percent_of_their_mean_size": 9.8}, "rev-vdW-DF2 against r²SCAN+rVV10": {"on_each_member's_sign": {"agree": 2, "disagree": 0}, "on_each_pair's_order": {"agree": 1, "disagree": 0}, "mean_difference": 0.005, "mean_absolute_difference_as_percent_of_the_mean_size": 0.4, "mean_absolute_difference_in_changes_between_members_as_percent_of_their_mean_size": 2.4}, "RPBE against r²SCAN+rVV10": {"on_each_member's_sign": {"agree": 2, "disagree": 0}, "on_each_pair's_order": {"agree": 1, "disagree": 0}, "mean_difference": 0.35, "mean_absolute_difference_as_percent_of_the_mean_size": 27.9, "mean_absolute_difference_in_changes_between_members_as_percent_of_their_mean_size": 43.9}}}, {"quantity": "the largest rise on the whole way from the reactants to the products, any desorption included, in eV", "methods_and_checks": [{"for": ["(NH₂)"], "about": "Plane-wave PAW DFT on slabs in VASP 6.6.1, with no zero-point terms. A learned potential proposed the structures, r²SCAN+rVV10 converged them, and any other method is a single point on those. Where 17 saddles from the same search were set against experiments, mostly for small molecules on silicon and metals, r²SCAN+rVV10's energy from the gas was off by 0.38 eV on average (70% of their mean size), and too low in 16. Against seven measured activation energies of eliminations from silanes, halodisilanes and germanes in the gas, r²SCAN+rVV10 with zero-point terms was off by 0.18 eV on average (8%), and missed our mark on the changes between like reactions (0.28 eV off, or about 100% of their mean size). On those molecules ωB97M-V (7%) and CCSD(T) (5%) met our marks. The highest step of one atom's removal didn't predict the measured activation energies of eight whole etches of Si and SiO₂, and missed our mark. Three of those, all by halogens or their atoms, had a stage for which no path to a stable product was found, and the other five were off by 0.8 eV on average (about 80%). These checks, and any counts of repeated searches, are from calculations in our DFT code, another code. The quickest 26 of 28 steps that were searched afresh in both codes had the same sort of outcome, though in one a search found only a part of the path. Their r²SCAN+rVV10 barriers and other energies differed by a mean 0.018 eV (under 2%), and by at most 0.05 eV but for two reaction energies (0.13 and 0.28 eV), whose searches probably found different products. The other 2 weren't compared. RPBE has no dispersion term, so can put a state that dispersion binds, as it does a large adsorbed molecule, far too high. The methods' agreement is therefore also counted without it. A value “on a cluster” is a hybrid's on the slab, corrected to the named method on a cluster that is cut from it, and so isn't independent of that hybrid's."}, {"for": ["F"], "about": "Plane-wave PAW DFT on slabs in VASP 6.6.1, with no zero-point terms. A learned potential proposed the structures, r²SCAN+rVV10 converged them, and any other method is a single point on those. Where 17 saddles from the same search were set against experiments, mostly for small molecules on silicon and metals, r²SCAN+rVV10's energy from the gas was off by 0.38 eV on average (70% of their mean size), and too low in 16. Against seven measured activation energies of eliminations from silanes, halodisilanes and germanes in the gas, r²SCAN+rVV10 with zero-point terms was off by 0.18 eV on average (8%), and missed our mark on the changes between like reactions (0.28 eV off, or about 100% of their mean size). On those molecules ωB97M-V (7%) and CCSD(T) (5%) met our marks. The highest step of one atom's removal didn't predict the measured activation energies of eight whole etches of Si and SiO₂, and missed our mark. Three of those, all by halogens or their atoms, had a stage for which no path to a stable product was found, and the other five were off by 0.8 eV on average (about 80%). These checks, and any counts of repeated searches, are from calculations in our DFT code, another code. The quickest 26 of 28 steps that were searched afresh in both codes had the same sort of outcome, though in one a search found only a part of the path. Their r²SCAN+rVV10 barriers and other energies differed by a mean 0.018 eV (under 2%), and by at most 0.05 eV but for two reaction energies (0.13 and 0.28 eV), whose searches probably found different products. The other 2 weren't compared. RPBE has no dispersion term, so can put a state that dispersion binds, as it does a large adsorbed molecule, far too high. The methods' agreement is therefore also counted without it."}], "members": [{"member": "(NH₂)", "note": "Its own record lists a doubt. It includes the relay's own desorption. In r²SCAN+rVV10 its surface after the step lies 0.97 eV above the lowest product found, so a better way to the gas may need up to that much less.", "r²SCAN+rVV10": 1.77, "CCSD(T) on a cluster": 1.69, "HSE06-D3(BJ)": 1.81, "rev-vdW-DF2": 1.86, "RPBE": 1.83, "ωB97M-V on a cluster": 1.7}, {"member": "F", "note": "Its own record lists a doubt. In its adsorbed complex a proton is shared or has passed to a base. It includes the relay's own desorption. In r²SCAN+rVV10 its surface after the step lies 0.57 eV above the lowest product found, so a better way to the gas may need up to that much less. A proton is held on the way by the surface's own N, so the surface helps this path as a base or a relay would. A neighbouring NH₂ holds one of the water's protons on the way, and gives it back as the water delivers another at the highest saddle. ", "r²SCAN+rVV10": 1.36, "HSE06-D3(BJ)": 1.42, "rev-vdW-DF2": 1.38, "RPBE": 1.49}], "agreement": {"margin": 0.03, "all methods but CCSD(T) on a cluster and RPBE and ωB97M-V on a cluster": {"on_each_member's_sign": {"agree": 2, "disagree": 0}, "on_each_pair's_order": {"agree": 1, "disagree": 0}}, "all methods": {"on_each_member's_sign": {"agree": 2, "disagree": 0}, "on_each_pair's_order": {"agree": 1, "disagree": 0}}, "HSE06-D3(BJ) against r²SCAN+rVV10": {"on_each_member's_sign": {"agree": 2, "disagree": 0}, "on_each_pair's_order": {"agree": 1, "disagree": 0}, "mean_difference": 0.05, "mean_absolute_difference_as_percent_of_the_mean_size": 3.2, "mean_absolute_difference_in_changes_between_members_as_percent_of_their_mean_size": 4.9}, "rev-vdW-DF2 against r²SCAN+rVV10": {"on_each_member's_sign": {"agree": 2, "disagree": 0}, "on_each_pair's_order": {"agree": 1, "disagree": 0}, "mean_difference": 0.055, "mean_absolute_difference_as_percent_of_the_mean_size": 3.5, "mean_absolute_difference_in_changes_between_members_as_percent_of_their_mean_size": 17.1}, "RPBE against r²SCAN+rVV10": {"on_each_member's_sign": {"agree": 2, "disagree": 0}, "on_each_pair's_order": {"agree": 1, "disagree": 0}, "mean_difference": 0.095, "mean_absolute_difference_as_percent_of_the_mean_size": 6.1, "mean_absolute_difference_in_changes_between_members_as_percent_of_their_mean_size": 17.1}}}, {"quantity": "the saddle's energy from the gas, in eV", "methods_and_checks": [{"for": ["(NH₂)"], "about": "Plane-wave PAW DFT on slabs in VASP 6.6.1, with no zero-point terms. A learned potential proposed the structures, r²SCAN+rVV10 converged them, and any other method is a single point on those. Where 17 saddles from the same search were set against experiments, mostly for small molecules on silicon and metals, r²SCAN+rVV10's energy from the gas was off by 0.38 eV on average (70% of their mean size), and too low in 16. Against seven measured activation energies of eliminations from silanes, halodisilanes and germanes in the gas, r²SCAN+rVV10 with zero-point terms was off by 0.18 eV on average (8%), and missed our mark on the changes between like reactions (0.28 eV off, or about 100% of their mean size). On those molecules ωB97M-V (7%) and CCSD(T) (5%) met our marks. The highest step of one atom's removal didn't predict the measured activation energies of eight whole etches of Si and SiO₂, and missed our mark. Three of those, all by halogens or their atoms, had a stage for which no path to a stable product was found, and the other five were off by 0.8 eV on average (about 80%). These checks, and any counts of repeated searches, are from calculations in our DFT code, another code. The quickest 26 of 28 steps that were searched afresh in both codes had the same sort of outcome, though in one a search found only a part of the path. Their r²SCAN+rVV10 barriers and other energies differed by a mean 0.018 eV (under 2%), and by at most 0.05 eV but for two reaction energies (0.13 and 0.28 eV), whose searches probably found different products. The other 2 weren't compared. RPBE has no dispersion term, so can put a state that dispersion binds, as it does a large adsorbed molecule, far too high. The methods' agreement is therefore also counted without it. A value “on a cluster” is a hybrid's on the slab, corrected to the named method on a cluster that is cut from it, and so isn't independent of that hybrid's."}, {"for": ["F"], "about": "Plane-wave PAW DFT on slabs in VASP 6.6.1, with no zero-point terms. A learned potential proposed the structures, r²SCAN+rVV10 converged them, and any other method is a single point on those. Where 17 saddles from the same search were set against experiments, mostly for small molecules on silicon and metals, r²SCAN+rVV10's energy from the gas was off by 0.38 eV on average (70% of their mean size), and too low in 16. Against seven measured activation energies of eliminations from silanes, halodisilanes and germanes in the gas, r²SCAN+rVV10 with zero-point terms was off by 0.18 eV on average (8%), and missed our mark on the changes between like reactions (0.28 eV off, or about 100% of their mean size). On those molecules ωB97M-V (7%) and CCSD(T) (5%) met our marks. The highest step of one atom's removal didn't predict the measured activation energies of eight whole etches of Si and SiO₂, and missed our mark. Three of those, all by halogens or their atoms, had a stage for which no path to a stable product was found, and the other five were off by 0.8 eV on average (about 80%). These checks, and any counts of repeated searches, are from calculations in our DFT code, another code. The quickest 26 of 28 steps that were searched afresh in both codes had the same sort of outcome, though in one a search found only a part of the path. Their r²SCAN+rVV10 barriers and other energies differed by a mean 0.018 eV (under 2%), and by at most 0.05 eV but for two reaction energies (0.13 and 0.28 eV), whose searches probably found different products. The other 2 weren't compared. RPBE has no dispersion term, so can put a state that dispersion binds, as it does a large adsorbed molecule, far too high. The methods' agreement is therefore also counted without it."}], "members": [{"member": "(NH₂)", "note": "Its own record lists a doubt.", "r²SCAN+rVV10": 0.09, "CCSD(T) on a cluster": 0.52, "HSE06-D3(BJ)": 0.33, "rev-vdW-DF2": 0.18, "RPBE": 0.98, "ωB97M-V on a cluster": 0.38}, {"member": "F", "note": "Its own record lists a doubt. In its adsorbed complex a proton is shared or has passed to a base. A proton is held on the way by the surface's own N, so the surface helps this path as a base or a relay would. A neighbouring NH₂ holds one of the water's protons on the way, and gives it back as the water delivers another at the highest saddle. ", "r²SCAN+rVV10": -0.26, "HSE06-D3(BJ)": 0.05, "rev-vdW-DF2": -0.12, "RPBE": 0.87}], "agreement": {"margin": 0.03, "all methods but CCSD(T) on a cluster and RPBE and ωB97M-V on a cluster": {"on_each_member's_sign": {"agree": 1, "disagree": 1}, "on_each_pair's_order": {"agree": 1, "disagree": 0}}, "all methods": {"on_each_member's_sign": {"agree": 1, "disagree": 1}, "on_each_pair's_order": {"agree": 1, "disagree": 0}}, "HSE06-D3(BJ) against r²SCAN+rVV10": {"on_each_member's_sign": {"agree": 1, "disagree": 1}, "on_each_pair's_order": {"agree": 1, "disagree": 0}, "mean_difference": 0.275, "mean_absolute_difference_as_percent_of_the_mean_size": 157.1, "mean_absolute_difference_in_changes_between_members_as_percent_of_their_mean_size": 20.0}, "rev-vdW-DF2 against r²SCAN+rVV10": {"on_each_member's_sign": {"agree": 2, "disagree": 0}, "on_each_pair's_order": {"agree": 1, "disagree": 0}, "mean_difference": 0.115, "mean_absolute_difference_as_percent_of_the_mean_size": 65.7, "mean_absolute_difference_in_changes_between_members_as_percent_of_their_mean_size": 14.3}, "RPBE against r²SCAN+rVV10": {"on_each_member's_sign": {"agree": 1, "disagree": 1}, "on_each_pair's_order": {"agree": 1, "disagree": 0}, "mean_difference": 1.01, "mean_absolute_difference_as_percent_of_the_mean_size": 577.1, "mean_absolute_difference_in_changes_between_members_as_percent_of_their_mean_size": 68.6}}}, {"quantity": "the adsorption energy, in eV", "methods_and_checks": [{"for": ["(NH₂)"], "about": "Plane-wave PAW DFT on slabs in VASP 6.6.1, with no zero-point terms. A learned potential proposed the structures, r²SCAN+rVV10 converged them, and any other method is a single point on those. Where 17 saddles from the same search were set against experiments, mostly for small molecules on silicon and metals, r²SCAN+rVV10's energy from the gas was off by 0.38 eV on average (70% of their mean size), and too low in 16. Against seven measured activation energies of eliminations from silanes, halodisilanes and germanes in the gas, r²SCAN+rVV10 with zero-point terms was off by 0.18 eV on average (8%), and missed our mark on the changes between like reactions (0.28 eV off, or about 100% of their mean size). On those molecules ωB97M-V (7%) and CCSD(T) (5%) met our marks. The highest step of one atom's removal didn't predict the measured activation energies of eight whole etches of Si and SiO₂, and missed our mark. Three of those, all by halogens or their atoms, had a stage for which no path to a stable product was found, and the other five were off by 0.8 eV on average (about 80%). These checks, and any counts of repeated searches, are from calculations in our DFT code, another code. The quickest 26 of 28 steps that were searched afresh in both codes had the same sort of outcome, though in one a search found only a part of the path. Their r²SCAN+rVV10 barriers and other energies differed by a mean 0.018 eV (under 2%), and by at most 0.05 eV but for two reaction energies (0.13 and 0.28 eV), whose searches probably found different products. The other 2 weren't compared. RPBE has no dispersion term, so can put a state that dispersion binds, as it does a large adsorbed molecule, far too high. The methods' agreement is therefore also counted without it. A value “on a cluster” is a hybrid's on the slab, corrected to the named method on a cluster that is cut from it, and so isn't independent of that hybrid's."}, {"for": ["F"], "about": "Plane-wave PAW DFT on slabs in VASP 6.6.1, with no zero-point terms. A learned potential proposed the structures, r²SCAN+rVV10 converged them, and any other method is a single point on those. Where 17 saddles from the same search were set against experiments, mostly for small molecules on silicon and metals, r²SCAN+rVV10's energy from the gas was off by 0.38 eV on average (70% of their mean size), and too low in 16. Against seven measured activation energies of eliminations from silanes, halodisilanes and germanes in the gas, r²SCAN+rVV10 with zero-point terms was off by 0.18 eV on average (8%), and missed our mark on the changes between like reactions (0.28 eV off, or about 100% of their mean size). On those molecules ωB97M-V (7%) and CCSD(T) (5%) met our marks. The highest step of one atom's removal didn't predict the measured activation energies of eight whole etches of Si and SiO₂, and missed our mark. Three of those, all by halogens or their atoms, had a stage for which no path to a stable product was found, and the other five were off by 0.8 eV on average (about 80%). These checks, and any counts of repeated searches, are from calculations in our DFT code, another code. The quickest 26 of 28 steps that were searched afresh in both codes had the same sort of outcome, though in one a search found only a part of the path. Their r²SCAN+rVV10 barriers and other energies differed by a mean 0.018 eV (under 2%), and by at most 0.05 eV but for two reaction energies (0.13 and 0.28 eV), whose searches probably found different products. The other 2 weren't compared. RPBE has no dispersion term, so can put a state that dispersion binds, as it does a large adsorbed molecule, far too high. The methods' agreement is therefore also counted without it."}], "members": [{"member": "(NH₂)", "note": "Its own record lists a doubt.", "r²SCAN+rVV10": -1.37, "CCSD(T) on a cluster": -1.15, "HSE06-D3(BJ)": -1.28, "rev-vdW-DF2": -1.28, "RPBE": -0.73, "ωB97M-V on a cluster": -1.21}, {"member": "F", "note": "Its own record lists a doubt. In its adsorbed complex a proton is shared or has passed to a base.", "r²SCAN+rVV10": -1.31, "HSE06-D3(BJ)": -1.19, "rev-vdW-DF2": -1.18, "RPBE": -0.63}], "agreement": {"margin": 0.03, "all methods but CCSD(T) on a cluster and RPBE and ωB97M-V on a cluster": {"on_each_member's_sign": {"agree": 2, "disagree": 0}, "on_each_pair's_order": {"agree": 1, "disagree": 0}}, "all methods": {"on_each_member's_sign": {"agree": 2, "disagree": 0}, "on_each_pair's_order": {"agree": 1, "disagree": 0}}, "HSE06-D3(BJ) against r²SCAN+rVV10": {"on_each_member's_sign": {"agree": 2, "disagree": 0}, "on_each_pair's_order": {"agree": 1, "disagree": 0}, "mean_difference": 0.105, "mean_absolute_difference_as_percent_of_the_mean_size": 7.8, "mean_absolute_difference_in_changes_between_members_as_percent_of_their_mean_size": 50.0}, "rev-vdW-DF2 against r²SCAN+rVV10": {"on_each_member's_sign": {"agree": 2, "disagree": 0}, "on_each_pair's_order": {"agree": 1, "disagree": 0}, "mean_difference": 0.11, "mean_absolute_difference_as_percent_of_the_mean_size": 8.2, "mean_absolute_difference_in_changes_between_members_as_percent_of_their_mean_size": 66.7}, "RPBE against r²SCAN+rVV10": {"on_each_member's_sign": {"agree": 2, "disagree": 0}, "on_each_pair's_order": {"agree": 1, "disagree": 0}, "mean_difference": 0.66, "mean_absolute_difference_as_percent_of_the_mean_size": 49.3, "mean_absolute_difference_in_changes_between_members_as_percent_of_their_mean_size": 66.7}}}, {"quantity": "the reaction energy, in eV", "methods_and_checks": [{"for": ["(NH₂)"], "about": "Plane-wave PAW DFT on slabs in VASP 6.6.1, with no zero-point terms. A learned potential proposed the structures, r²SCAN+rVV10 converged them, and any other method is a single point on those. Where 17 saddles from the same search were set against experiments, mostly for small molecules on silicon and metals, r²SCAN+rVV10's energy from the gas was off by 0.38 eV on average (70% of their mean size), and too low in 16. Against seven measured activation energies of eliminations from silanes, halodisilanes and germanes in the gas, r²SCAN+rVV10 with zero-point terms was off by 0.18 eV on average (8%), and missed our mark on the changes between like reactions (0.28 eV off, or about 100% of their mean size). On those molecules ωB97M-V (7%) and CCSD(T) (5%) met our marks. The highest step of one atom's removal didn't predict the measured activation energies of eight whole etches of Si and SiO₂, and missed our mark. Three of those, all by halogens or their atoms, had a stage for which no path to a stable product was found, and the other five were off by 0.8 eV on average (about 80%). These checks, and any counts of repeated searches, are from calculations in our DFT code, another code. The quickest 26 of 28 steps that were searched afresh in both codes had the same sort of outcome, though in one a search found only a part of the path. Their r²SCAN+rVV10 barriers and other energies differed by a mean 0.018 eV (under 2%), and by at most 0.05 eV but for two reaction energies (0.13 and 0.28 eV), whose searches probably found different products. The other 2 weren't compared. RPBE has no dispersion term, so can put a state that dispersion binds, as it does a large adsorbed molecule, far too high. The methods' agreement is therefore also counted without it. A value “on a cluster” is a hybrid's on the slab, corrected to the named method on a cluster that is cut from it, and so isn't independent of that hybrid's."}, {"for": ["F"], "about": "Plane-wave PAW DFT on slabs in VASP 6.6.1, with no zero-point terms. A learned potential proposed the structures, r²SCAN+rVV10 converged them, and any other method is a single point on those. Where 17 saddles from the same search were set against experiments, mostly for small molecules on silicon and metals, r²SCAN+rVV10's energy from the gas was off by 0.38 eV on average (70% of their mean size), and too low in 16. Against seven measured activation energies of eliminations from silanes, halodisilanes and germanes in the gas, r²SCAN+rVV10 with zero-point terms was off by 0.18 eV on average (8%), and missed our mark on the changes between like reactions (0.28 eV off, or about 100% of their mean size). On those molecules ωB97M-V (7%) and CCSD(T) (5%) met our marks. The highest step of one atom's removal didn't predict the measured activation energies of eight whole etches of Si and SiO₂, and missed our mark. Three of those, all by halogens or their atoms, had a stage for which no path to a stable product was found, and the other five were off by 0.8 eV on average (about 80%). These checks, and any counts of repeated searches, are from calculations in our DFT code, another code. The quickest 26 of 28 steps that were searched afresh in both codes had the same sort of outcome, though in one a search found only a part of the path. Their r²SCAN+rVV10 barriers and other energies differed by a mean 0.018 eV (under 2%), and by at most 0.05 eV but for two reaction energies (0.13 and 0.28 eV), whose searches probably found different products. The other 2 weren't compared. RPBE has no dispersion term, so can put a state that dispersion binds, as it does a large adsorbed molecule, far too high. The methods' agreement is therefore also counted without it."}], "members": [{"member": "(NH₂)", "note": "Its own record lists a doubt. It's to the lowest product found, which is at another bond or site than the path. The path's own is +0.40 eV in r²SCAN+rVV10.", "r²SCAN+rVV10": -0.58, "HSE06-D3(BJ)": -0.42, "rev-vdW-DF2": -0.47, "RPBE": -0.13}, {"member": "F", "note": "Its own record lists a doubt. In its adsorbed complex a proton is shared or has passed to a base. It's to the lowest product found, which is at another bond or site than the path. The path's own is +0.05 eV in r²SCAN+rVV10.", "r²SCAN+rVV10": -0.51, "HSE06-D3(BJ)": -0.37, "rev-vdW-DF2": -0.42, "RPBE": -0.11}], "agreement": {"margin": 0.03, "all methods but RPBE": {"on_each_member's_sign": {"agree": 2, "disagree": 0}, "on_each_pair's_order": {"agree": 1, "disagree": 0}}, "all methods": {"on_each_member's_sign": {"agree": 2, "disagree": 0}, "on_each_pair's_order": {"agree": 0, "disagree": 0, "too_close_to_tell": 1}}, "HSE06-D3(BJ) against r²SCAN+rVV10": {"on_each_member's_sign": {"agree": 2, "disagree": 0}, "on_each_pair's_order": {"agree": 1, "disagree": 0}, "mean_difference": 0.15, "mean_absolute_difference_as_percent_of_the_mean_size": 27.5, "mean_absolute_difference_in_changes_between_members_as_percent_of_their_mean_size": 28.6}, "rev-vdW-DF2 against r²SCAN+rVV10": {"on_each_member's_sign": {"agree": 2, "disagree": 0}, "on_each_pair's_order": {"agree": 1, "disagree": 0}, "mean_difference": 0.1, "mean_absolute_difference_as_percent_of_the_mean_size": 18.3, "mean_absolute_difference_in_changes_between_members_as_percent_of_their_mean_size": 28.6}, "RPBE against r²SCAN+rVV10": {"on_each_member's_sign": {"agree": 2, "disagree": 0}, "on_each_pair's_order": {"agree": 0, "disagree": 0, "too_close_to_tell": 1}, "mean_difference": 0.425, "mean_absolute_difference_as_percent_of_the_mean_size": 78.0, "mean_absolute_difference_in_changes_between_members_as_percent_of_their_mean_size": 71.4}}}]}